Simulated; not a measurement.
{"series": "NbCp(CO)4* → Nb(cyclo[CCHCHCHCH])(CO)4* + H* (Cp is cyclopentadienyl, C5H5) on NbSi₂(10-12)", "what_changes": "the layer that covers the face", "about": "These values are gathered from the members' own records, and the series may have further members that aren't given here. A pair of members is compared in the methods that have both. The methods disagree on it if two put it in opposite orders, each by more than any stated margin, and it's otherwise too close to tell if one is within that margin. Signs are counted likewise. A percentage is null where the mean size is within the margin. Agreement between methods doesn't show that they're right.", "quantities": [{"quantity": "the top above the free molecule, in eV", "methods_and_checks": ["Plane-wave PAW DFT. rev-vdW-DF2 made the structures and vibrations, from starts that learned potentials proposed, and r²SCAN+rVV10, optB88-vdW and RPBE are single points on those structures. optB88-vdW is close kin to rev-vdW-DF2, so their agreement shows little. RPBE has no dispersion, so it binds large fragments too weakly, to the slab and to each other. A star marks what is adsorbed. Energies are electronic, with no zero-point energy unless they say so. PET-MAD ran with D3 dispersion. A covered cell keeps its whole layer, and no barrier to getting through that is counted. Against 15 barriers of small molecules on Ru, Rh, Ir and NiAl, derived from measurements (three are those of functionals that match molecular beams, one of them RPBE), the mean absolute error was 0.41 eV (46% of the mean size) in rev-vdW-DF2, 0.50 (55%) in r²SCAN+rVV10, 0.35 (39%) in optB88-vdW and 0.16 (18%) in RPBE. On average rev-vdW-DF2 put the 7 from the gas 0.56 eV (77%) too low, the 5 splittings on the surface 0.29 eV (31%) too low and the 3 recombinations 0.28 eV (22%) too high. In rev-vdW-DF2, 29 differences between them of over 0.2 eV (0.87 on average) were 58% off, and 86% had the right sign. So rev-vdW-DF2 missed our pass mark (0.2 eV and 25%, with differences under 50% off and 85% right in sign). RPBE met it. Trends between faces are barely tested. No measured case had a halogen, a precursor or a large ligand, or was on Mo or a silicide. That check is of clean faces. Among spectators only two values were checked, water's binding among O on Ru and CO's barrier to burning among O on Rh (with 0.44 of a layer, against the measured 0.5), and the mean absolute error was 0.18 eV (20% of the mean size) in rev-vdW-DF2, 0.33 (37%) in r²SCAN+rVV10, 0.18 (21%) in optB88-vdW and 0.27 (30%) in RPBE. These are too few for a pass."], "members": [{"member": "none", "note": "On the lowest proposed path DFT couldn't converge this step's saddle, so the barrier is only an estimate, which may be too high or too low.", "r²SCAN+rVV10": -0.81, "optB88-vdW": -0.59, "RPBE": 1.78}, {"member": "Nb*, 32 in the cell, or 15.6 a nm²", "note": "Its own record lists doubts.", "rev-vdW-DF2": -6.98, "r²SCAN+rVV10": -7.63, "optB88-vdW": -6.74, "RPBE": -3.39}]}]}